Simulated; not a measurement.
{"step": "CH3CN* → CH2CN* + H*", "face": "TiN(100)", "about": "Part of a network of reactions for the thermal atomic layer deposition of TiN on itself. The slab was cut from the crystal at rev-vdW-DF2's lattice (a = 4.230 Å), and is 6.4 Å thick, with its lowest 50% of atoms held and N and Ti outermost. In rev-vdW-DF2 it had the lowest surface energy of 6 endings with the film's own formula, of 6 low-index faces that aren't polar, each in its smallest cell. In rev-vdW-DF2's tests of this slab with Cl, CO and an adatom, a finer k-mesh than the energies' moved an energy of adsorption by up to 0.03 eV (1.4%), a wider cell (where the site was the same) by 0.010 eV (0.5%), and more held layers by 0.12 eV (6.2%), where the percentages are of those energies' mean size. Its low work function can bring the program's warning of density in the vacuum, but 7.5 Å more vacuum moved the energies of NH₃, NH₂ and Br by under 0.001 eV (0.1% of their binding). Vibrations are taken on a rigid slab, so by the reduced mass the stretch of a bond to one of its N, other than H's, can be a quarter or more too low.", "method": "Plane-wave PAW DFT in our DFT code. rev-vdW-DF2 made the structures and vibrations, from starts that learned potentials proposed, and r²SCAN+rVV10, optB88-vdW and RPBE are single points on those structures. optB88-vdW is close kin to rev-vdW-DF2, so their agreement shows little, and RPBE has no dispersion, so it binds large fragments too weakly. A star marks what is adsorbed. Each fragment is alone in its cell on a clean face, where a film that grows is crowded and rough. Energies are electronic, with no zero-point energy unless they say so. The slab is Ti48N48, with its lowest 48 atoms held, in a cell of 1.07 nm² by 25 Å, with a dipole correction. Its k-mesh is 2×2 shifted for structures and 3×3 for energies, which are extrapolated from a Gaussian smearing of 0.2 eV. Each energy had a search for lower electronic states. rev-vdW-DF2's also tested for a magnet, and the other methods have spin only where it found one. Wavenumbers are with the slab held still, so by the reduced mass the stretch of a bond to one of its atoms is too low, by up to about half where that atom is much the lighter. Reactants and products are each at their lowest found, and apart, from runs that aren't among those timed here. Free molecules and solids were relaxed in rev-vdW-DF2 too, in cells and meshes of their own, and each method has one cutoff for them and the slab. Atoms count as bonded within 1.22 times the sum of their covalent radii plus 0.1 Å, and hollows of different stacking aren't told apart.", "search": "The learned potential PET-MAD began 18 scans and 40 guesses with the bonds half made, and refined the lowest, which it also tried at 24 other places. Another learned potential climbed from 32 copies of the lowest tops. DFT tried 3 of the lowest paths, and a lower one may exist. Moves between sites and conformers are taken to be faster than the step. One calculator jumped between all these structures, which is the likely cause of any warning on its trajectory's energy.", "known_errors": ["Against 15 barriers of small molecules on Ru, Rh, Ir and NiAl, derived from measurements (three are those of functionals that match molecular beams, one of them RPBE), the mean absolute error was 0.41 eV (46% of the mean size) in rev-vdW-DF2, 0.50 (55%) in r²SCAN+rVV10, 0.35 (39%) in optB88-vdW and 0.16 (18%) in RPBE. On average rev-vdW-DF2 put the 7 from the gas 0.56 eV (77%) too low, the 5 splittings on the surface 0.29 eV (31%) too low and the 3 recombinations 0.28 eV (22%) too high. In rev-vdW-DF2, 29 differences between them of over 0.2 eV (0.87 on average) were 58% off, and 86% had the right sign. So rev-vdW-DF2 missed our pass mark (0.2 eV and 25%, with differences under 50% off and 85% right in sign). RPBE met it. Trends between faces are barely tested. No measured case had a halogen, a precursor or a large ligand, or was on Mo or a silicide.", "A random 162 steps were searched again on PET-MAD alone, about three times as hard and from another seed. In rev-vdW-DF2 its top was over 0.1 eV lower (about 14% of a typical barrier) in 24, and that much higher in 11. Only 10 of the lower ones were converged saddles that lead to the products, and those were at most 0.5 eV lower.", "As a test of the program alone, VASP made r²SCAN+rVV10 single points on the same structures for 1099 steps of smaller fragments without spin. Its barriers differed from our DFT code's by a mean 0.004 eV (0.6% of their mean size), and by at most 0.03."], "outcome": "The top is a saddle that was converged on DFT's forces, with a negative curvature along its mode. DFT relaxations from its two sides gave the structures before and after it. Those could stop at 0.05 eV/Å, so either may be a shelf and no true minimum.", "top_above_the_reactants_eV": {"rev-vdW-DF2": 1.08, "r²SCAN+rVV10": 1.0, "optB88-vdW": 1.1, "RPBE": 1.31, "range": "0.31 eV, 28% of their mean size (0.10 eV without RPBE)"}, "top_above_the_free_molecule_eV": {"rev-vdW-DF2": 0.4, "r²SCAN+rVV10": 0.25, "optB88-vdW": 0.37, "RPBE": 1.12, "range": "0.87 eV, 163% of their mean size (0.15 eV without RPBE)", "signs": "agree"}, "reaction_energy_eV": {"rev-vdW-DF2": 0.09, "r²SCAN+rVV10": -0.26, "optB88-vdW": -0.03, "RPBE": 0.35, "range": "0.61 eV, 334% of their mean size (0.35 eV without RPBE)", "signs": "differ"}, "rates": {"about": "By transition-state theory, at kT/h over the highest in free energy of the top and the two sides, with no tunnelling, diffusion or count of equivalent paths. Where two fragments meet, a constant is per site, and is to be multiplied by both coverages. The adsorbate's atoms vibrate harmonically on a rigid slab, with imaginary modes and those under 50 cm⁻¹ raised to that, which understates the entropy of what is loosely bound.", "°C": [200, 300, 400], "forward": {"rev-vdW-DF2_zero_point_change_to_the_top_eV": -0.16, "rev-vdW-DF2_prefactor_over_the_top_at_300_°C_per_s": "4.9e+11", "log10_rate_constant_per_s": {"rev-vdW-DF2": [1.9, 3.6, 4.9], "r²SCAN+rVV10": [2.7, 4.3, 5.4], "optB88-vdW": [1.7, 3.5, 4.7], "RPBE": [-0.5, 1.6, 3.2], "range": [3.2, 2.7, 2.2], "range_without_RPBE": [1.0, 0.8, 0.7]}}, "backward": {"rev-vdW-DF2_zero_point_change_to_the_top_eV": -0.01, "rev-vdW-DF2_prefactor_over_the_top_at_300_°C_per_s": "1.8e+13", "log10_rate_constant_per_s": {"rev-vdW-DF2": [2.7, 4.6, 5.9], "r²SCAN+rVV10": [-0.1, 2.2, 3.9], "optB88-vdW": [1.2, 3.3, 4.8], "RPBE": [3.1, 4.9, 6.1], "range": [3.2, 2.7, 2.2], "range_without_RPBE": [2.8, 2.4, 2.0]}}, "from_the_gas": {"about": "Of an ideal gas that is trapped at every collision, and then either leaves or takes this step, on 15 sites a nm².", "collisions_per_site_and_s_at_10_Pa": [13000.0, 11000.0, 11000.0], "log10_chance_per_collision": {"rev-vdW-DF2": [-6.7, -6.1, -5.6], "r²SCAN+rVV10": [-5.2, -4.8, -4.5], "optB88-vdW": [-6.4, -5.8, -5.3], "RPBE": [-14.4, -12.4, -11.0], "range": [9.2, 7.6, 6.5], "range_without_RPBE": [1.5, 1.3, 1.1]}}}, "in_rev-vdW-DF2": {"apart": {"CH3CN*": "N to 1 Ti", "CH2CN*": "C to 1 Ti; N to 1 Ti", "H*": "H to 1 Ti"}, "along_the_path": {"before": {"eV_against_the_top_on_the_structures_mesh": -1.08, "parting_C1–H3_Å": 1.1, "bonded": "N to 1 Ti"}, "top": {"eV_against_the_top_on_the_structures_mesh": 0.0, "parting_C1–H3_Å": 1.53, "bonded": "H to 1 N; N to 1 Ti"}, "after": {"eV_against_the_top_on_the_structures_mesh": -0.14, "parting_C1–H3_Å": 2.14, "bonded": "H to 1 N; N to 1 Ti"}}, "at_the_top": {"bonds_to_the_slab_Å": {"H3–N(s)": [1.26], "N6–Ti(s)": [2.27]}, "own_bonds_Å": {"C1–H2": 1.09, "C1–H4": 1.09, "C1–C5": 1.39, "C5–N6": 1.18}, "bader_charge_e": -0.23, "bader_charges_e": {"C1": -0.13, "H2": 0.04, "H3": 0.34, "H4": 0.04, "C5": 0.79, "N6": -1.3}, "work_function_eV": {"clean": 3.17, "with_it": 3.41}, "d_band_centre_of_the_bonded_atoms_when_clean_eV": 0.79, "largest_move_of_a_slab_atom_Å": 0.14, "wavenumbers_cm-1": "1060i 54 106 121 253 336 369 406 551 810 1025 1047 1139 1270 1391 2120 3008 3073", "structure_Å": "C1 0.00 0.00 2.82; H2 -0.98 0.25 3.23; H3 0.00 0.01 1.29; H4 0.81 0.61 3.24; C5 0.27 -1.36 2.68; N6 0.48 -2.43 2.24; N(s) 0.06 -0.28 0.06; Ti(s) 0.49 -2.44 -0.03"}}, "notes": ["No barrier was sought between the gas and its adsorbed state."], "run_times": ["a search for a fragment's poses with the learned potential PET-MAD (102 atoms): 518 s on 16 vCPUs (AMD EPYC).", "a search for a step's saddles with the learned potential PET-MAD (102 atoms): 1,406 s on 16 vCPUs (Intel Xeon).", "rev-vdW-DF2 search for a saddle and its ends in our DFT code, with the learned potential PET-MAD choosing the steps, 2 runs (102 atoms): 503 to 977 s each on 16 vCPUs (AMD EPYC, Intel Xeon).", "rev-vdW-DF2 relaxation of a slab in our DFT code (96 atoms): 72 s on 16 vCPUs (Intel Xeon).", "rev-vdW-DF2 single point on a slab in our DFT code, with a search for lower electronic states, 3 runs (96 to 102 atoms): 53 to 339 s each on 16 vCPUs (AMD EPYC, Intel Xeon).", "r²SCAN+rVV10 single point on a slab in our DFT code, with a search for lower electronic states, 2 runs (96 to 102 atoms): 141 to 225 s each on 16 vCPUs (AMD EPYC, Intel Xeon).", "optB88-vdW single point on a slab in our DFT code, with a search for lower electronic states, 2 runs (96 to 102 atoms): 53 to 67 s each on 16 vCPUs (AMD EPYC).", "RPBE single point on a slab in our DFT code, with a search for lower electronic states, 2 runs (96 to 102 atoms): 57 to 125 s each on 16 vCPUs (AMD EPYC, Intel Xeon).", "searches for saddles and their ends with a learned potential, and not DFT (102 atoms): 24 s on one shared H100.", "rev-vdW-DF2 force constants of an adsorbate by finite differences in our DFT code (102 atoms): 1,687 s on 16 vCPUs (Intel Xeon)."]}